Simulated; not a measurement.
{"material": "amorphous SiO₂/largely crystalline HfO₂ with an oxide layer of 75% Ba and 25% Nb", "family": "dipole layers between amorphous silica and largely crystalline hafnia", "design": {"dopant": "Nb", "codopant": "Ba", "share": 75}, "added_cations_1e14_per_cm2": {"Ba": 5.44, "Nb": 1.81}, "method": "Learned potentials made this structure. NEP89 quenched the two films, and PET-MAD relaxed them, and then, with every mass set to 25 u, melted the middle of the stack at 5000 K, held it at 3200 K for 4.5 ps, cooled it to 1400 K in 9 ps and then to 100 K, and relaxed it. r²SCAN at 500 eV (PAW, Γ point, dipole correction) then relaxed it for up to 12 steps, towards 0.12 eV/Å. Atoms tagged 0 stayed where the potentials put them, and those tagged 2 moved as one body. The undoped stacks' and crystalline oxides' values were calculated beforehand in the DFT code, with the same PAW files. A threshold shift is the vacuum step of a blank, which is the same stack with a layer of HfO₂, less this stack's.", "check_against_measurements": "This method missed its check: for six elements, differences between mean shifts were 0.32 V off, where 0.25 was allowed and predicting no change gives 0.44. That supports a large change's direction, and not its size. The other quantities are unchecked. No measured shift was compared for Ba. No measured shift was compared for Nb.", "limits": "There is no silicon channel, gate metal or fixed charge, and the layer was put at the interface by hand. The potentials have no explicit long-range electrostatics. PET-MAD's energies favour large dipoles more than r²SCAN's do, so it probably exaggerates differences between layers. The slab's free faces can set its gap. The melt's height is fixed by an assumed volume for each oxide, which the added thickness mostly repeats.", "note": "This is one small glass. Its step scatters from glass to glass by 0.6 to 1.2 V, depending on the layer, so only the mean of many is a prediction. A state's shares are as the DFT code divides it among the atoms, and another division would give other shares.", "zero_of_the_shifts": "The blank only adds HfO₂ to HfO₂, which should shift nothing, yet its vacuum step lies 0.26 ± 0.05 V from that of the stack with no layer, for an unknown cause. So the zero of these shifts is unsure by about that much, and those from the blank were mostly more negative than the measured ones.", "threshold_shift_of_all_cells_V": {"mean": -1.18, "standard_error": 0.075, "cells": 127, "mean_from_the_stack_with_no_layer": -0.92}, "r2SCAN": {"vacuum_step_hafnia_less_silica_eV": -0.307, "slab_gap_eV": 3.578, "highest_filled_state_shares": {"Si": 0.0, "O": 0.94, "Hf": 0.06, "Nb": 0.0, "Ba": 0.0}, "lowest_empty_state_shares": {"Si": 0.0, "O": 0.43, "Hf": 0.56, "Nb": 0.0, "Ba": 0.0}, "threshold_shift_V": -0.854, "largest_force_left_eV_per_angstrom": 0.097, "dopants": {"Ba": {"effective_coordination_number": 5.22, "oxygen_bond_angstrom": 2.682, "share_of_its_oxygens_on_Si": 0.48, "share_of_its_oxygens_on_Hf": 0.43}, "Nb": {"effective_coordination_number": 3.94, "oxygen_bond_angstrom": 1.866, "share_of_its_oxygens_on_Si": 0.0, "share_of_its_oxygens_on_Hf": 0.75}}, "Si_O_Si_bridges": 45, "oxygens_on_one_Si": 6, "O_O_bonds": 0}, "structure_from_the_learned_potentials": {"cell_angstrom": [10.5, 10.5, 30.0], "elements": "Si Si O O Si O Si O Si Si O O O O O O Si O O Si O O Si O O O O O Si O O O O Si O O Si Si O O Si O Si Si O O Si Si O O O O O O Si O O O O O O O Si O O Si O Si Si O O Si O O O O O O Hf O Hf O O O Hf O O O O O O O Hf O O Hf O O O Hf O Hf Hf Hf Hf O Hf O Hf Hf O Hf O O O O O Hf O O Hf Hf O O Hf Hf O O O O O O O O O Hf Hf O O O Hf O Hf Hf O Nb O O Ba Ba O O O O O Ba O Nb O Ba O Ba Ba", "tags": "0101000011100001110111100100111111100110000111000101011000111001111011102221111221112111112212221111212212212112212121122121211112111222112111121111111111111111111", "positions_angstrom": [[4.026, 0.804, 6.104], [8.941, 4.323, 10.367], [7.85, 9.579, 5.258], [8.166, 8.179, 12.043], [6.425, 9.243, 6.016], [7.815, 1.216, 8.472], [9.622, 6.257, 5.933], [5.628, 2.714, 8.751], [6.711, 7.41, 11.756], [2.636, 2.823, 10.589], [1.07, 6.013, 11.781], [0.784, 2.546, 5.413], [5.471, 4.987, 5.464], [0.204, 5.222, 5.233], [9.85, 6.064, 7.552], [6.516, 7.445, 10.089], [6.903, 2.05, 9.529], [1.852, 9.854, 9.411], [6.724, 6.075, 7.525], [6.803, 6.142, 9.174], [10.298, 4.236, 9.497], [3.451, 4.057, 9.995], [0.616, 4.555, 12.351], [9.876, 7.841, 5.586], [8.093, 5.905, 5.424], [5.522, 8.371, 12.337], [2.8, 4.302, 5.352], [1.184, 4.244, 7.426], [9.18, 8.989, 11.087], [8.328, 9.551, 9.843], [1.411, 6.337, 9.181], [2.138, 1.903, 9.376], [6.667, 9.558, 14.456], [4.727, 4.054, 9.012], [5.692, 5.108, 9.689], [3.598, 0.368, 7.637], [8.024, 10.09, 8.381], [1.189, 7.087, 10.592], [6.793, 6.02, 12.503], [4.524, 2.376, 5.948], [1.084, 0.961, 5.716], [5.212, 10.276, 5.632], [9.383, 9.387, 5.828], [0.509, 10.335, 13.02], [9.518, 4.353, 11.912], [3.757, 2.044, 11.495], [1.238, 4.073, 5.814], [2.177, 0.593, 8.426], [4.113, 4.438, 7.605], [6.226, 1.176, 10.719], [6.049, 7.687, 5.617], [2.525, 7.918, 10.979], [2.629, 0.649, 5.235], [10.37, 8.005, 10.557], [5.337, 9.387, 13.608], [6.734, 9.429, 7.618], [9.28, 9.691, 7.433], [1.032, 0.646, 7.304], [7.903, 3.092, 10.274], [1.495, 3.375, 11.579], [4.097, 10.1, 10.641], [10.432, 10.447, 5.135], [4.257, 4.004, 6.047], [4.063, 9.09, 14.516], [8.233, 5.63, 9.757], [2.597, 9.531, 10.816], [1.92, 10.165, 12.132], [0.467, 5.274, 8.446], [4.828, 0.8, 11.437], [9.822, 10.232, 11.876], [5.075, 0.445, 12.978], [6.55, 6.152, 5.931], [5.509, 9.776, 24.053], [7.975, 8.357, 22.711], [2.96, 9.899, 24.167], [1.278, 1.121, 18.345], [9.399, 4.951, 18.086], [9.39, 9.925, 20.236], [2.561, 2.78, 17.873], [10.482, 9.927, 24.21], [9.811, 1.353, 23.857], [6.718, 6.047, 16.98], [0.208, 8.185, 22.134], [9.328, 6.354, 20.247], [9.578, 4.69, 23.724], [4.383, 4.083, 18.037], [9.137, 1.162, 18.486], [1.049, 6.523, 16.579], [4.446, 3.003, 20.506], [0.281, 4.783, 22.074], [3.071, 6.557, 24.094], [7.999, 4.505, 22.54], [5.127, 1.192, 20.128], [0.575, 3.016, 24.003], [8.444, 6.382, 24.184], [6.731, 9.961, 22.484], [1.657, 4.759, 18.458], [3.733, 8.509, 18.309], [8.041, 2.841, 16.415], [2.425, 6.781, 18.28], [5.539, 1.3, 22.248], [5.118, 8.184, 19.915], [4.214, 8.239, 23.605], [1.904, 3.012, 22.478], [7.94, 9.898, 18.725], [2.727, 8.266, 22.191], [1.616, 9.962, 22.56], [9.404, 3.102, 19.979], [4.266, 1.053, 23.858], [10.499, 1.299, 19.986], [1.399, 6.589, 20.286], [9.636, 8.032, 23.762], [0.384, 6.442, 24.066], [5.426, 4.971, 22.091], [2.804, 4.804, 22.25], [6.562, 1.493, 18.727], [5.792, 1.743, 24.865], [5.175, 4.748, 20.07], [4.055, 9.938, 20.388], [8.662, 2.962, 24.566], [6.94, 6.331, 22.667], [0.185, 4.709, 19.956], [8.05, 0.872, 23.136], [0.184, 1.207, 22.138], [4.334, 4.94, 23.759], [7.775, 6.467, 18.818], [7.946, 10.057, 16.794], [5.42, 8.244, 21.984], [1.234, 8.464, 18.449], [3.49, 3.017, 23.928], [1.358, 10.048, 20.528], [3.653, 6.381, 16.578], [9.253, 5.45, 15.293], [5.563, 6.769, 24.041], [2.744, 1.148, 22.336], [1.698, 6.466, 22.496], [8.021, 2.895, 18.339], [9.031, 8.079, 18.417], [6.022, 4.295, 24.545], [1.398, 2.926, 20.433], [2.593, 10.044, 18.957], [6.912, 4.442, 19.133], [10.398, 8.154, 19.963], [6.851, 2.81, 23.626], [6.557, 8.268, 18.576], [0.024, 4.969, 16.49], [3.798, 1.167, 18.582], [0.988, 4.57, 13.88], [7.518, 4.117, 13.935], [2.297, 7.384, 14.29], [4.082, 6.381, 19.592], [0.546, 1.27, 13.7], [0.895, 3.278, 16.467], [6.602, 6.575, 20.502], [6.598, 10.081, 20.466], [5.551, 0.563, 16.3], [5.128, 4.322, 15.069], [5.07, 5.193, 16.649], [3.351, 2.145, 16.284], [8.484, 8.083, 15.158], [0.316, 9.144, 14.1], [10.02, 0.982, 16.042], [2.709, 2.626, 14.045]]}, "structure_after_r2SCAN": {"cell_angstrom": [10.5, 10.5, 30.0], "elements": "Si Si O O Si O Si O Si Si O O O O O O Si O O Si O O Si O O O O O Si O O O O Si O O Si Si O O Si O Si Si O O Si Si O O O O O O Si O O O O O O O Si O O Si O Si Si O O Si O O O O O O Hf O Hf O O O Hf O O O O O O O Hf O O Hf O O O Hf O Hf Hf Hf Hf O Hf O Hf Hf O Hf O O O O O Hf O O Hf Hf O O Hf Hf O O O O O O O O O Hf Hf O O O Hf O Hf Hf O Nb O O Ba Ba O O O O O Ba O Nb O Ba O Ba Ba", "tags": "0101000011100001110111100100111111100110000111000101011000111001111011102221111221112111112212221111212212212112212121122121211112111222112111121111111111111111111", "positions_angstrom": [[4.026, 0.804, 6.104], [8.954, 4.279, 10.375], [7.85, 9.579, 5.258], [8.105, 8.166, 12.071], [6.425, 9.243, 6.016], [7.815, 1.216, 8.472], [9.622, 6.257, 5.933], [5.628, 2.714, 8.751], [6.692, 7.323, 11.805], [2.67, 2.772, 10.613], [1.096, 5.93, 11.812], [0.784, 2.546, 5.413], [5.471, 4.987, 5.464], [0.204, 5.222, 5.233], [9.85, 6.064, 7.552], [6.527, 7.39, 10.131], [6.892, 2.033, 9.535], [1.849, 9.838, 9.392], [6.724, 6.075, 7.525], [6.806, 6.116, 9.181], [10.3, 4.219, 9.487], [3.462, 4.017, 10.014], [0.652, 4.462, 12.375], [9.876, 7.841, 5.586], [8.093, 5.905, 5.424], [5.454, 8.23, 12.357], [2.8, 4.302, 5.352], [1.184, 4.244, 7.426], [9.126, 8.924, 11.085], [8.307, 9.492, 9.821], [1.406, 6.32, 9.21], [2.154, 1.891, 9.378], [6.5, 9.318, 14.553], [4.721, 4.044, 9.014], [5.677, 5.101, 9.688], [3.598, 0.368, 7.637], [8.024, 10.09, 8.381], [1.155, 7.035, 10.64], [6.861, 5.948, 12.581], [4.524, 2.376, 5.948], [1.084, 0.961, 5.716], [5.212, 10.276, 5.632], [9.383, 9.387, 5.828], [0.448, 10.237, 12.991], [9.554, 4.29, 11.915], [3.793, 1.982, 11.502], [1.238, 4.073, 5.814], [2.177, 0.593, 8.426], [4.113, 4.438, 7.605], [6.216, 1.109, 10.686], [6.049, 7.687, 5.617], [2.452, 7.916, 11.028], [2.629, 0.649, 5.235], [10.298, 7.894, 10.597], [5.214, 9.251, 13.623], [6.734, 9.429, 7.618], [9.28, 9.691, 7.433], [1.032, 0.646, 7.304], [7.903, 3.052, 10.302], [1.511, 3.289, 11.591], [4.078, 10.033, 10.651], [10.432, 10.447, 5.135], [4.257, 4.004, 6.047], [3.84, 9.0, 14.379], [8.227, 5.572, 9.759], [2.554, 9.518, 10.822], [1.87, 10.227, 12.097], [0.467, 5.274, 8.446], [4.839, 0.714, 11.442], [9.785, 10.178, 11.83], [5.119, 0.332, 12.969], [6.55, 6.152, 5.931], [5.677, 9.301, 24.063], [8.142, 7.882, 22.72], [3.127, 9.425, 24.176], [1.416, 0.656, 18.338], [9.537, 4.49, 18.096], [9.54, 9.46, 20.251], [2.669, 2.343, 17.919], [10.65, 9.452, 24.219], [9.978, 0.878, 23.866], [6.837, 5.579, 16.987], [0.371, 7.708, 22.143], [9.487, 5.893, 20.26], [9.745, 4.215, 23.734], [4.542, 3.608, 18.064], [9.271, 0.706, 18.521], [1.188, 6.11, 16.616], [4.588, 2.543, 20.547], [0.449, 4.313, 22.079], [3.238, 6.082, 24.104], [8.166, 4.03, 22.55], [5.27, 0.741, 20.142], [0.742, 2.541, 24.013], [8.611, 5.908, 24.194], [6.898, 9.486, 22.493], [1.809, 4.299, 18.454], [3.887, 8.026, 18.336], [8.07, 2.374, 16.451], [2.585, 6.333, 18.293], [5.706, 0.826, 22.258], [5.279, 7.722, 19.928], [4.382, 7.764, 23.615], [2.071, 2.537, 22.487], [8.081, 9.422, 18.736], [2.894, 7.791, 22.2], [1.783, 9.488, 22.57], [9.578, 2.648, 20.0], [4.433, 0.578, 23.867], [10.659, 0.827, 19.997], [1.558, 6.128, 20.282], [9.804, 7.557, 23.771], [0.551, 5.968, 24.075], [5.609, 4.479, 22.109], [2.972, 4.329, 22.26], [6.721, 1.111, 18.796], [5.959, 1.268, 24.875], [5.326, 4.28, 20.097], [4.202, 9.484, 20.387], [8.829, 2.488, 24.575], [7.108, 5.856, 22.677], [0.348, 4.251, 19.968], [8.217, 0.398, 23.145], [0.347, 0.746, 22.145], [4.501, 4.465, 23.769], [7.929, 6.011, 18.843], [8.046, 9.634, 16.807], [5.574, 7.79, 21.995], [1.392, 8.023, 18.457], [3.658, 2.542, 23.938], [1.521, 9.589, 20.53], [3.798, 5.907, 16.563], [9.321, 5.113, 15.341], [5.73, 6.294, 24.051], [2.912, 0.673, 22.346], [1.865, 5.992, 22.506], [8.192, 2.467, 18.382], [9.188, 7.629, 18.433], [6.19, 3.821, 24.555], [1.572, 2.456, 20.425], [2.769, 9.588, 18.954], [7.071, 3.994, 19.171], [10.561, 7.702, 19.972], [7.019, 2.335, 23.636], [6.716, 7.773, 18.586], [0.132, 4.582, 16.481], [3.945, 0.748, 18.585], [1.044, 4.434, 13.902], [7.64, 3.849, 13.94], [2.239, 7.156, 14.339], [4.241, 5.908, 19.611], [0.4, 1.14, 13.739], [0.938, 2.869, 16.456], [6.753, 6.117, 20.527], [6.74, 9.604, 20.458], [5.83, 0.662, 16.258], [5.314, 3.797, 15.098], [5.207, 4.711, 16.664], [3.414, 1.815, 16.278], [8.316, 7.75, 15.113], [0.304, 8.979, 14.002], [10.189, 0.492, 16.118], [2.643, 2.316, 14.074]]}, "run_times": ["melt and quench of 2 cells with the learned potential PET-MAD, 64 runs (163 atoms): 2,901 to 10,385 s each on 4 vCPUs (AMD EPYC, Intel Xeon).", "r²SCAN relaxation, 127 runs (163 atoms): 127 to 1,508 s each on 16 vCPUs (AMD EPYC, Intel Xeon).", "HSE06 single point, 4 runs (163 atoms): 476 to 915 s each on 16 vCPUs (AMD EPYC, Intel Xeon)."]}